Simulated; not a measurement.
{"formula": "HfO2", "crystal": "monoclinic HfO2", "space_group": "P2_1/c", "property": "how much a point defect lowers the lattice thermal conductivity", "of": {"defect": "Sn on Hf's site", "site": "4e (0.2237, 0.0417, 0.2922)", "charge": 0, "unpaired_electrons": 0, "guest's_distance_from_that_site_in_r²SCAN_Å": 0.06, "masses_amu": {"Sn": 118.7, "Hf": 178.5}, "1e20_per_cm3_as_percent_of_the_atoms": 0.11}, "series": ["Defects on Hf's site in monoclinic HfO2, at a charge of 0, as scatterers of heat", "Sn on Hf's site in monoclinic HfO2, at each charge, as a scatterer of heat", "Sn on Hf's site in different crystals, at a charge of 0, as a scatterer of heat"], "method": {"programs": "VASP 6.6.1 for the forces, phono3py 4.13 for three-phonon scattering and the Boltzmann equation, FourPhonon 1.3 for four-phonon scattering, and our own scripts for the sum over the three lowest branches, isotope scattering (by Tamura's formula), relaxations, force constants and T-matrix", "steps": ["The defect's spin and starting structure were taken from a separate search of ours in VASP, among several structures.", "It was relaxed in r²SCAN in supercells of 72 and 144 sites, and from r²SCAN's structure in HSE06 and in PBEsol in 72, each at that method's own lattice constants. Its distances and stretching constants are given for the large supercell in r²SCAN, and for the small one in the other two.", "In each of those, force constants were calculated for the guest and its first neighbours, and for any far-moved or spin-bearing atoms and their neighbours, by moves of ±0.02 Å, with symmetry used for equivalent atoms. In r²SCAN's small supercell that was done for the nearest 14 atoms, out to about the second neighbours, and every method takes the outer ones' part from there. HSE06 and PBEsol take the change from the small supercell to the large one from r²SCAN. Further out, to about 9 Å, the change in the force constants comes from the defect's strain and the pure crystal's third-order constants.", "Each phonon's rate of scattering is the T-matrix's, which holds to all orders for one defect in an endless crystal (after Mingo and others, 2010). It's averaged over the defect's orientations, multiplied by the concentration, and added to the phonon's other rates. A rate that is given for a frequency is a weighted mean over the phonons within about 12% of it, each scaled to it as the fourth power (or within about 20% and as the square, for the pure crystal's). So near a sharp resonance it can be far from the rate at that very frequency. Mass and bonds interfere, so their separate parts don't add up to the whole. A resonance here is a frequency at which one scattering channel's phase shift rises through an odd multiple of π/2, where that channel scatters as strongly as it can. It may be sharp or very broad, and is counted only if the shift goes on by at least 0.1π before it falls back. The shifts are found with the crystal's spectrum smoothed over about 0.2% of its highest frequency, so a resonance that needs a sharper feature of that spectrum, such as a flat band's edge, isn't counted. In 200 tests on coarser grids of frequencies and wavevectors, 96% gave the same result within 3%. In the others the lowest resonance moved by up to 60%, or was found on only one grid.", "The pure crystal was relaxed in each method, at 0 K and with no thermal expansion. HSE06's was relaxed in r²SCAN with the hybrid's change in the forces and stress added, as found in a supercell of 72 atoms.", "Its harmonic force constants come from moving each atom by ±0.02 Å, in r²SCAN in a supercell of 144 atoms. HSE06's and PBEsol's are those, plus the method's own difference from r²SCAN in 72 atoms. Each supercell has one k-point, away from Γ, and a cutoff of 420 eV. The dipoles' long-range part has VASP's Born charges in PBEsol, and the electronic permittivity in r²SCAN from our DFT code. It's multiplied by 1.03 in HSE06 and 0.92 in PBEsol, as fitted to their distant force constants.", "Its third- and fourth-order constants were fitted to the forces in small, randomly shaken supercells, in r²SCAN and in PBEsol. HSE06 has no fit of its own. It takes r²SCAN's, with the third order multiplied by 1.02, the ratio of the two methods' cubic forces in one shaken supercell.", "The conductivity is the lattice's alone, with three-phonon, four-phonon and natural isotope scattering, and is a mean over directions unless one is named. Relaxation times were summed over a mesh of 2,197 wavevectors, except in the three lowest branches, which our own script summed over 6,000 distinct ones that crowd towards Γ. There the three- and four-phonon rates are interpolated, with the three-phonon ones near Γ calculated on meshes two and four times as fine. For longer waves than were calculated, both are taken to fall as the square of the frequency. What the full solution of the Boltzmann equation adds to the relaxation times' result was taken from a mesh of 125 wavevectors, and the tunnelling between branches was added."], "known_error": "This method missed our pass mark against measurements at 300 K. For 11 impurities that give few free carriers, r²SCAN's added thermal resistivity is typically off by a factor of 1.6, either way, where the mark was 1.5. The worst three are off by 2.5 to 3, and the conductivity itself typically by 22%. Of 21 pairs of their samples that differ clearly, 15 are in the right order. A twelfth impurity gave no result. No oxide is in that check. The change in the force constants is cut off beyond the nearest atoms, in every method alike. Against r²SCAN's own forces for a frozen sound wave, on ten dopants, that put the bonds' part of the scattering off by about 10% in the middle of the acoustic band, and by a typical factor of 1.5 (2.7 at worst) at the lowest frequencies tested, either way. Against published calculations of 12 defects, r²SCAN's added resistivity is within 40% for nine. For three shallow dopants it's about two to four times smaller than theirs, which we haven't explained."}, "results": {"r²SCAN": {"mean_conductivity_at_300_K_W_per_m_K": {"pure": 13.1, "1e17 per cm³": 13.1, "1e18 per cm³": 13.1, "1e19 per cm³": 13.0, "1e20 per cm³": 12.4, "1e21 per cm³": 9.14}, "defects_per_cm3_that_lower_it_by": {"a tenth": 2e+20, "half": "over 1e21"}, "with_1e20_defects_per_cm3": {"fall_at_300_K_percent": 5.4, "added_thermal_resistivity_at_300_K_m_K_per_kW": 4.4, "conductivity_at_300_K_with_part_of_the_scattering_W_per_m_K": {"the change of mass alone": 12.8, "the change of the bonds alone": 12.4}, "other_conductivities_W_per_m_K": {"along a, at 300 K": {"pure": 13.1, "with_defects": 12.3}, "along b, at 300 K": {"pure": 14.9, "with_defects": 14.1}, "across a and b, at 300 K": {"pure": 11.2, "with_defects": 10.7}, "at 200 K": {"pure": 21.7, "with_defects": 19.6}, "at 400 K": {"pure": 9.51, "with_defects": 9.16}, "at 600 K": {"pure": 6.32, "with_defects": 6.18}, "with boundaries that limit free paths to 20 nm, at 300 K": {"pure": 5.41, "with_defects": 5.2}, "with boundaries that limit free paths to 100 nm, at 300 K": {"pure": 8.42, "with_defects": 7.96}, "with boundaries that limit free paths to 1000 nm, at 300 K": {"pure": 11.4, "with_defects": 10.7}}, "below_which_half_of_the_heat_is_carried_by_relaxation_times_at_300_K": {"frequency_THz": {"pure": 2.3}, "free_path_nm": {"pure": 41}}, "mean_scattering_rates_of_phonons_at_300_K_per_ns": {"1.5 THz": {"by_the_defects": 1.4, "by_their_mass_alone": 0.13, "by_their_bonds_alone": 1.4, "in_the_pure_crystal": 40}, "2 THz": {"by_the_defects": 4.8, "by_their_mass_alone": 0.47, "by_their_bonds_alone": 6.2, "in_the_pure_crystal": 61}, "3 THz": {"by_the_defects": 13, "by_their_mass_alone": 3.6, "by_their_bonds_alone": 17, "in_the_pure_crystal": 120}, "4 THz": {"by_the_defects": 21, "by_their_mass_alone": 15, "by_their_bonds_alone": 12, "in_the_pure_crystal": 180}, "6 THz": {"by_the_defects": 24, "by_their_mass_alone": 24, "by_their_bonds_alone": 10, "in_the_pure_crystal": 330}, "8 THz": {"by_the_defects": 34, "by_their_mass_alone": 31, "by_their_bonds_alone": 22, "in_the_pure_crystal": 670}}}, "lowest_resonance": "none up to 8.4 THz, below which over 90% of the pure crystal's heat is carried", "the_guest's_neighbours": [{"to": "1 O", "distance_Å": 2.04, "stretching_constant_eV_per_Å2": 9.1}, {"to": "1 O", "distance_Å": 2.05, "stretching_constant_eV_per_Å2": 8.2}, {"to": "1 O", "distance_Å": 2.11, "stretching_constant_eV_per_Å2": 5.3}, {"to": "1 O", "distance_Å": 2.12, "stretching_constant_eV_per_Å2": 4.7}, {"to": "1 O", "distance_Å": 2.14, "stretching_constant_eV_per_Å2": 4.0}, {"to": "1 O", "stretching_constant_eV_per_Å2": 1.7}, {"to": "1 O", "distance_Å": 2.35, "stretching_constant_eV_per_Å2": -1.3}], "Hf's_neighbours_in_the_pure_crystal": [{"to": "1 O", "distance_Å": 2.03, "stretching_constant_eV_per_Å2": 7.6}, {"to": "1 O", "distance_Å": 2.04, "stretching_constant_eV_per_Å2": 6.7}, {"to": "2 O", "distance_Å": 2.13, "stretching_constant_eV_per_Å2": 4.0}, {"to": "1 O", "distance_Å": 2.15, "stretching_constant_eV_per_Å2": 3.6}, {"to": "1 O", "distance_Å": 2.22, "stretching_constant_eV_per_Å2": 0.2}, {"to": "1 O", "distance_Å": 2.24}], "principal_stiffnesses_against_moving_that_atom_alone_eV_per_Å2": {"Sn": [20.5, 24.3, 26.0], "Hf in the pure crystal": [23.6, 24.7, 25.1]}}, "HSE06": {"mean_conductivity_at_300_K_W_per_m_K": {"pure": 13.0, "1e17 per cm³": 13.0, "1e18 per cm³": 13.0, "1e19 per cm³": 12.9, "1e20 per cm³": 12.2, "1e21 per cm³": 8.71}, "defects_per_cm3_that_lower_it_by": {"a tenth": 1.7e+20, "half": "over 1e21"}, "with_1e20_defects_per_cm3": {"fall_at_300_K_percent": 6.5, "added_thermal_resistivity_at_300_K_m_K_per_kW": 5.3, "conductivity_at_300_K_with_part_of_the_scattering_W_per_m_K": {"the change of mass alone": 12.8, "the change of the bonds alone": 12.2}, "other_conductivities_W_per_m_K": {"along a, at 300 K": {"pure": 13.2, "with_defects": 12.3}, "along b, at 300 K": {"pure": 14.6, "with_defects": 13.6}, "across a and b, at 300 K": {"pure": 11.4, "with_defects": 10.7}, "at 200 K": {"pure": 21.7, "with_defects": 19.2}, "at 400 K": {"pure": 9.49, "with_defects": 9.07}, "at 600 K": {"pure": 6.31, "with_defects": 6.15}, "with boundaries that limit free paths to 20 nm, at 300 K": {"pure": 5.4, "with_defects": 5.16}, "with boundaries that limit free paths to 100 nm, at 300 K": {"pure": 8.4, "with_defects": 7.86}, "with boundaries that limit free paths to 1000 nm, at 300 K": {"pure": 11.3, "with_defects": 10.5}}, "below_which_half_of_the_heat_is_carried_by_relaxation_times_at_300_K": {"frequency_THz": {"pure": 2.3}, "free_path_nm": {"pure": 41}}, "mean_scattering_rates_of_phonons_at_300_K_per_ns": {"1.5 THz": {"by_the_defects": 1.8, "by_their_mass_alone": 0.13, "by_their_bonds_alone": 2.0, "in_the_pure_crystal": 40}, "2 THz": {"by_the_defects": 6.8, "by_their_mass_alone": 0.46, "by_their_bonds_alone": 9.5, "in_the_pure_crystal": 61}, "3 THz": {"by_the_defects": 16, "by_their_mass_alone": 3.5, "by_their_bonds_alone": 21, "in_the_pure_crystal": 120}, "4 THz": {"by_the_defects": 22, "by_their_mass_alone": 15, "by_their_bonds_alone": 14, "in_the_pure_crystal": 190}, "6 THz": {"by_the_defects": 25, "by_their_mass_alone": 23, "by_their_bonds_alone": 12, "in_the_pure_crystal": 330}, "8 THz": {"by_the_defects": 36, "by_their_mass_alone": 34, "by_their_bonds_alone": 25, "in_the_pure_crystal": 670}}}, "lowest_resonance": "none up to 8.5 THz, below which over 90% of the pure crystal's heat is carried", "the_guest's_neighbours": [{"to": "1 O", "distance_Å": 2.03, "stretching_constant_eV_per_Å2": 8.9}, {"to": "1 O", "distance_Å": 2.04, "stretching_constant_eV_per_Å2": 8.0}, {"to": "1 O", "distance_Å": 2.09, "stretching_constant_eV_per_Å2": 5.5}, {"to": "1 O", "distance_Å": 2.11, "stretching_constant_eV_per_Å2": 5.0}, {"to": "1 O", "distance_Å": 2.13, "stretching_constant_eV_per_Å2": 4.2}, {"to": "1 O"}, {"to": "1 O", "distance_Å": 2.37, "stretching_constant_eV_per_Å2": -1.8}], "Hf's_neighbours_in_the_pure_crystal": [{"to": "1 O", "distance_Å": 2.03, "stretching_constant_eV_per_Å2": 7.2}, {"to": "1 O", "distance_Å": 2.04, "stretching_constant_eV_per_Å2": 6.5}, {"to": "2 O", "distance_Å": 2.12, "stretching_constant_eV_per_Å2": 4.0}, {"to": "1 O", "distance_Å": 2.15, "stretching_constant_eV_per_Å2": 3.6}, {"to": "1 O", "distance_Å": 2.22, "stretching_constant_eV_per_Å2": -0.2}, {"to": "1 O", "distance_Å": 2.23, "stretching_constant_eV_per_Å2": 1.0}], "principal_stiffnesses_against_moving_that_atom_alone_eV_per_Å2": {"Sn": [20.5, 24.6, 26.2], "Hf in the pure crystal": [24.0, 25.2, 25.5]}}, "PBEsol": {"mean_conductivity_at_300_K_W_per_m_K": {"pure": 13.2, "1e17 per cm³": 13.2, "1e18 per cm³": 13.2, "1e19 per cm³": 13.2, "1e20 per cm³": 12.6, "1e21 per cm³": 9.63}, "defects_per_cm3_that_lower_it_by": {"a tenth": 2.5e+20, "half": "over 1e21"}, "with_1e20_defects_per_cm3": {"fall_at_300_K_percent": 4.5, "added_thermal_resistivity_at_300_K_m_K_per_kW": 3.6, "conductivity_at_300_K_with_part_of_the_scattering_W_per_m_K": {"the change of mass alone": 13.0, "the change of the bonds alone": 12.7}, "other_conductivities_W_per_m_K": {"along a, at 300 K": {"pure": 13.0, "with_defects": 12.4}, "along b, at 300 K": {"pure": 15.4, "with_defects": 14.7}, "across a and b, at 300 K": {"pure": 11.3, "with_defects": 10.8}, "at 200 K": {"pure": 22.2, "with_defects": 20.4}, "at 400 K": {"pure": 9.56, "with_defects": 9.27}, "at 600 K": {"pure": 6.33, "with_defects": 6.22}, "with boundaries that limit free paths to 20 nm, at 300 K": {"pure": 5.37, "with_defects": 5.18}, "with boundaries that limit free paths to 100 nm, at 300 K": {"pure": 8.44, "with_defects": 8.05}, "with boundaries that limit free paths to 1000 nm, at 300 K": {"pure": 11.4, "with_defects": 10.9}}, "below_which_half_of_the_heat_is_carried_by_relaxation_times_at_300_K": {"frequency_THz": {"pure": 2.3}, "free_path_nm": {"pure": 42}}, "mean_scattering_rates_of_phonons_at_300_K_per_ns": {"1.5 THz": {"by_the_defects": 1.0, "by_their_mass_alone": 0.14, "by_their_bonds_alone": 0.96, "in_the_pure_crystal": 40}, "2 THz": {"by_the_defects": 3.4, "by_their_mass_alone": 0.5, "by_their_bonds_alone": 3.8, "in_the_pure_crystal": 60}, "3 THz": {"by_the_defects": 11, "by_their_mass_alone": 3.5, "by_their_bonds_alone": 13, "in_the_pure_crystal": 120}, "4 THz": {"by_the_defects": 19, "by_their_mass_alone": 15, "by_their_bonds_alone": 11, "in_the_pure_crystal": 180}, "6 THz": {"by_the_defects": 20, "by_their_mass_alone": 25, "by_their_bonds_alone": 10, "in_the_pure_crystal": 320}, "8 THz": {"by_the_defects": 30, "by_their_mass_alone": 28, "by_their_bonds_alone": 22, "in_the_pure_crystal": 670}}}, "lowest_resonance": "none up to 7.9 THz, below which over 90% of the pure crystal's heat is carried", "the_guest's_neighbours": [{"to": "1 O", "distance_Å": 2.04, "stretching_constant_eV_per_Å2": 8.4}, {"to": "1 O", "distance_Å": 2.05, "stretching_constant_eV_per_Å2": 7.5}, {"to": "2 O", "distance_Å": 2.12, "stretching_constant_eV_per_Å2": 4.8}, {"to": "1 O", "distance_Å": 2.15, "stretching_constant_eV_per_Å2": 3.5}, {"to": "1 O"}, {"to": "1 O", "distance_Å": 2.32, "stretching_constant_eV_per_Å2": -0.7}], "Hf's_neighbours_in_the_pure_crystal": [{"to": "1 O", "distance_Å": 2.03, "stretching_constant_eV_per_Å2": 7.2}, {"to": "1 O", "distance_Å": 2.04, "stretching_constant_eV_per_Å2": 6.7}, {"to": "2 O", "distance_Å": 2.13, "stretching_constant_eV_per_Å2": 4.1}, {"to": "1 O", "distance_Å": 2.15, "stretching_constant_eV_per_Å2": 3.5}, {"to": "1 O", "distance_Å": 2.22, "stretching_constant_eV_per_Å2": 0.3}, {"to": "1 O", "distance_Å": 2.22, "stretching_constant_eV_per_Å2": 1.7}], "principal_stiffnesses_against_moving_that_atom_alone_eV_per_Å2": {"Sn": [19.6, 22.6, 24.3], "Hf in the pure crystal": [23.0, 24.4, 24.5]}}}, "structure": {"host": {"cell_in_Å": {"r²SCAN": {"a": 5.09, "b": 5.158, "c": 5.266, "β": 99.473}, "HSE06": {"a": 5.091, "b": 5.147, "c": 5.263, "β": 99.523}, "PBEsol": {"a": 5.075, "b": 5.156, "c": 5.243, "β": 99.625}}, "sites_in_r²SCAN": [["Hf", "4e", 0.2237, 0.0417, 0.2922], ["O", "4e", 0.0523, 0.7422, 0.5209], ["O", "4e", 0.4295, 0.1655, 0.6568]], "starting_structure": "a measured one from the Crystallography Open Database"}, "the_guest's_place_in_r²SCAN_as_fractions_of_the_cell": [0.23, 0.035, 0.299], "nearby_atoms_in_r²SCAN_in_Å_from_the_guest_with_x_along_a_and_y_in_the_plane_of_a_and_b": [["Sn", 0.0, 0.0, 0.0], ["O", 1.73, -1.04, 0.24], ["O", 1.12, 1.54, -0.75], ["O", -0.67, -1.39, -1.43], ["O", 0.73, 0.68, 1.88], ["O", -1.58, 1.13, 0.92], ["O", -1.08, -1.51, 1.15], ["O", -1.19, 1.1, -1.7], ["Hf", 2.46, -0.4, 2.14], ["Hf", -0.45, 2.19, 2.56], ["Hf", -2.24, -2.54, -0.47], ["Hf", -2.66, -0.39, 2.13], ["Hf", 0.4, 2.18, -2.64], ["Hf", -2.22, 2.61, -0.48]]}, "notes": {"on all the methods": ["These values are for this defect alone, spread at random, with no clusters or precipitates. The higher concentrations may be far more than the crystal can dissolve.", "Spin–orbit coupling is left out.", "In r²SCAN, the added resistivity at 1e20 per cm³ changes by 0.71% without the finest mesh of wavevectors, by relaxation times, and by 2.2% if the second neighbours' own force constants come from the strain alone.", "One of the pure crystal's shear moduli can be found from its long waves in two ways, which elasticity requires to agree. As speeds of sound, they differ by 9% in r²SCAN, probably from errors in the supercell's most distant force constants. ", "The fit of r²SCAN's third-order constants leaves 9.4% of the cubic forces unexplained, against 3 to 6% in most of our crystals, so the pure crystal's scattering is less sure.", "The pure crystal's own force constants and scattering rates were calculated once beforehand, in 731 core-hours, which the runs below leave out."]}, "run_times": ["r²SCAN relaxation in VASP (72 atoms): 612 s on 16 vCPUs (AMD EPYC).", "r²SCAN force constants in VASP, 3 runs (72 atoms): 1,842 to 2,234 s each on 16 vCPUs (AMD EPYC, Intel Xeon).", "the change in the force constants, and the supercell's stability, 4 runs: 1 to 3 s each on 4 vCPUs (AMD EPYC, Intel Xeon).", "r²SCAN relaxation in VASP (144 atoms): 800 s on 32 vCPUs (Intel Xeon).", "r²SCAN force constants in VASP, 4 runs (144 atoms): 1,896 to 3,876 s each on 32 vCPUs (AMD EPYC, Intel Xeon).", "the T-matrix, and the Boltzmann equation in phono3py, 3 runs: 157 to 173 s each on 16 vCPUs (Intel Xeon).", "the scattering's phase shifts, for any resonances, 3 runs: 69 to 83 s each on 16 vCPUs (AMD EPYC).", "HSE06 relaxation in VASP (72 atoms): 947 s on 16 vCPUs (Intel Xeon).", "HSE06 force constants in VASP, 8 runs (72 atoms): 2,193 to 3,397 s each on 16 vCPUs (AMD EPYC, Intel Xeon).", "PBEsol relaxation in VASP (72 atoms): 151 s on 16 vCPUs (AMD EPYC).", "PBEsol force constants in VASP (72 atoms): 1,303 s on 16 vCPUs (AMD EPYC)."]}